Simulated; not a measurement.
{"formula": "Fe", "space_group": "Fd-3m", "property": "relaxed structure and formation energy", "method": {"name": "r²SCAN", "program": "dft", "known_error": "On elements in our tests, it missed measured volumes by 1.5% on average. Its competing phases and elements may have used any of our builds. Put on one zero, their energies agreed within 0.13 meV per atom in nine of ten, but about one magnetic run in fifty ended in another state."}, "notes": ["A learned potential took the relaxation's first steps, and DFT finished it. No distortion of lower symmetry was looked for, except any that an order of spins or orbitals brings, so the crystal may be unstable against one.", "The hull is built from a list of measured and predicted phases of these elements, in the same method. Most of those were relaxed by a learned potential and then loosely by DFT, which in a few left the potential's cell as it was.", "In our tests the cohesive energies of 22 transition metals missed by 0.4 eV per atom on average, and a compound carries its elements' errors in proportion.", "The states at the Fermi level are averaged over about 0.1 eV.", "A label such as Fe1 counts that element's sites, in the structure's order.", "r²SCAN can give a metal moments that are too large, or that the real one lacks, and can choose the wrong order."], "structure": {"origin_choice": 2, "cell": {"a": 6.66}, "sites": [["Fe", "8a", 0.125, 0.125, 0.125], ["Fe", "16d", 0.5, 0.5, 0.5]], "relaxed_in": "r²SCAN", "before_relaxation": {"source": "a calculated one from the Alexandria database", "space_group": "Fd-3m", "origin_choice": 2, "cell": {"a": 6.58}, "sites": [["Fe", "8a", 0.125, 0.125, 0.125], ["Fe", "16d", 0.5, 0.5, 0.5]]}}, "values": {"formation_energy_eV_per_atom": 0.128, "energy_above_hull_meV_per_atom": 128, "cohesive_energy_eV_per_atom": 4.54, "band_gap_eV": 0.0, "states_at_fermi_level_per_eV_per_atom": 0.21, "unenhanced_sommerfeld_coefficient_mJ_per_K2_per_mol_of_atoms": 0.49, "density_g_per_cm3": 7.53, "volume_Å3_per_atom": 12.31, "magnetic_order": "ferromagnetic", "kind_of_order_is_decided_in_this_method": true, "net_moment_μB_per_formula_unit": 2.71, "dimensions_of_bonding": 3, "is_polar": false, "nearest_neighbours_Å": {"Fe–Fe": 2.35}, "neighbours": {"Fe1": "16 Fe (12 at 2.76 and 4 at 2.88 Å)", "Fe2": "12 Fe (6 at 2.35 and 6 at 2.76 Å) [icosahedron]"}}, "measured": ["Measured on Fe (α, Im-3m): Sommerfeld coefficient 4.98 mJ/(K²·mol of atoms) (low-temperature specific heat).", "Measured on Fe (bcc, Im-3m): Sommerfeld coefficient 5 mJ/(K²·mol of atoms).", "Measured on Fe (Im-3m): Sommerfeld coefficient 4.98 mJ/(K²·mol of atoms) (low temperature, low-temperature heat capacity).", "Measured on Fe (phase not stated): band gap 0 eV (a metal, no gap).", "Measured on Fe (Im-3m): band gap 0 eV (a metal, no gap).", "Measured on Fe (Im-3m): cohesive energy 406 kJ/mol (heat of atomization).", "Measured on Fe (Im-3m): cohesive energy 99.3 kcal/mol, or 4.31 eV per atom (298 K).", "Measured on Fe (Im-3m): cohesive energy 4.28 eV per atom.", "Measured on Fe (cubic): density 7874 kg/m³ (298 K).", "Measured on Fe (cubic): density 7.87 g/cm³.", "Measured on Fe (cubic): density 7.9 g/cm³.", "Measured on Fe (bcc, Im-3m): saturation moment per atom 2.2 μB.", "Measured on Fe (α, bcc, Im-3m): saturation moment per atom 2.216 μB.", "Measured on Fe (Im-3m): saturation moment per atom 2.22 μB (magnetization).", "Measured on Fe (Im-3m): volume 11.76 Å³/atom (298 K, diffraction).", "Measured on Fe (Im-3m): volume 11.64 Å³/atom (10 K, diffraction)."], "notes_on_the_results": {"notes": ["The formation energy is relative to ferromagnetic bcc Fe.", "Another structure of this formula, a measured one (COD 9006587) in space group Im-3m, lies 128 meV per atom below the crystal. That structure has a formation energy of 0.000 eV per atom and 11.8 Å³ per atom, and is listed with 1 atom in its primitive cell. On its own mesh of k-points, that structure's gap is zero in r²SCAN."]}, "run_times": {"relaxation_and_ground_state": ["The learned potential PET-OMat, first guess at the structure, which DFT may not use (6 atoms): 10 s on 4 vCPUs (AMD EPYC).", "r²SCAN single point, 10 runs: from 6 s (6 atoms, 432 k-points, light settings) to 52 s (6 atoms, 432 k-points, spin-polarised, light settings) on 4 vCPUs (Intel Xeon), summing to 3.6 min.", "r²SCAN relaxation, 2 runs (6 atoms, 8×8×8 k-mesh, spin-polarised): 20 s (5 steps) and 57 s (12 steps) on 4 vCPUs (Intel Xeon).", "r²SCAN single point with band energies (6 atoms, 11×11×11 k-mesh, bands at 108 k-points, spin-polarised): 35 s on 4 vCPUs (Intel Xeon).", "Together these used 23 vCPU-minutes."]}}